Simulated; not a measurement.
{"material": "amorphous Ga₂O₃ on 4H-SiC", "family": "amorphous insulators on GaN and silicon carbide", "design": {"channel": "4H-SiC", "host": "Ga", "guest": null, "share": 0.1, "nitrogen": 0}, "what": "one periodic stack of amorphous Ga₂O₃ and 4H-SiC(0001), with two interfaces", "formula": "Ga46C120H24O81Si120", "method": "Quenched from the melt with the learned potential PET-MAD, and partly relaxed in r²SCAN with the channel's inner planes held. The barriers use this stack's line-up, HSE06 edges for the channel, and dielectric-dependent PBE0 edges for the vibrating glass. The channel is two mirrored halves, whose backs are capped with hydrogen and face each other across a gap.", "check_against_measurements": {"summary": "Barriers for holes were compared with 18 photoemission values from three groups, mostly of simple oxides on GaN. A change of insulator within one group's values was 0.63 eV off, against 1.03 eV for predicting no change, but among the metal oxides alone it was hardly better than predicting no change. Barriers for electrons failed the same check (1.6 eV off, no better than no change), and oxynitrides, the interface's own dipole and the other properties are unchecked.", "properties": {"barrier for holes": {"bar": "missed, with an error in a change of 0.63 eV, where 0.5 was allowed and predicting no change gives 1.03", "least_change_taken_as_resolved": "0.65 eV"}}, "failed": {"barrier for electrons": "an error in a change of 1.63 eV, against a bar of 0.50 and 1.60 for predicting no change"}}, "known_limit": "Against 12 measured cases on GaN and SiC, ten of this method's conduction edges were within about 0.8 eV, as often high as low. MgO's was about 3 eV too low, and that of an oxide of Al and Ti 1.5 eV too high. So a change in the barrier for electrons between insulators was no better than predicting none.", "caveats": ["By our own rule, a cell is partly crystallised if its cations' strongest Bragg peak is over half a perfect crystal's. Glassy ones have 0.15 to 0.4 of it, and some lie between.", "The hybrid's gaps of these glasses can miss those of real films by about 2 eV either way. Silica's is 9.9 eV against a measured 8.9 (Afanas'ev and Stesmans, 2000), and MgO's barriers on GaN are 2.3 eV for holes and 0.1 for electrons, against a measured 1.2 and 2.8 (Supardan and colleagues, 2019)."], "quench_ps": 14.1, "partly_crystallised": false, "strongest_bragg_peak_of_the_cations": 0.238, "barriers_ev": {"electrons": -1.105, "holes": 2.654}, "r2scan_gap_at_one_k_point_ev": 1.673, "largest_force_left_ev_angstrom": 0.245, "structure_from_learned_potential": {"lattice_angstrom": [[9.228, 5.328, 0.0], [-9.228, 5.328, 0.0], [0.0, 0.0, 44.903]], "sites_fractional": [["Si", 0.001, 0.5003, 0.611], ["Si", 0.1712, 0.8348, 0.61], ["Si", 0.0043, 0.0043, 0.6096], ["Si", 0.1669, 0.3325, 0.6112], ["Si", 0.3397, 0.6682, 0.611], ["Si", 0.3328, 0.164, 0.6105], ["Si", 0.5041, 0.5003, 0.6105], ["Si", 0.6707, 0.8351, 0.6095], ["Si", 0.4998, 0.9984, 0.611], ["Si", 0.6703, 0.3372, 0.6117], ["Si", 0.8401, 0.6706, 0.6099], ["Si", 0.8357, 0.1689, 0.6101], ["C", 0.1696, 0.6663, 0.5974], ["C", 0.3348, 0.9992, 0.5957], ["C", 0.1689, 0.1682, 0.5958], ["C", 0.3363, 0.5, 0.5972], ["C", 0.5035, 0.8342, 0.5959], ["C", 0.5024, 0.333, 0.5974], ["C", 0.671, 0.6673, 0.5961], ["C", 0.8363, 0.0025, 0.5961], ["C", 0.6674, 0.1688, 0.5975], ["C", 0.8357, 0.5018, 0.5964], ["C", 0.0048, 0.8366, 0.5963], ["C", 0.0016, 0.3357, 0.5962], ["Si", 0.1672, 0.6663, 0.5547], ["Si", 0.3333, 0.9996, 0.5542], ["Si", 0.1669, 0.1669, 0.5543], ["Si", 0.3338, 0.4999, 0.5548], ["Si", 0.5004, 0.8334, 0.5543], ["Si", 0.5006, 0.3332, 0.5548], ["Si", 0.6672, 0.6665, 0.5542], ["Si", 0.8338, 0.0006, 0.5542], ["Si", 0.6665, 0.1672, 0.5549], ["Si", 0.8334, 0.4999, 0.5544], ["Si", 0.001, 0.8341, 0.5542], ["Si", 0.0003, 0.334, 0.5545], ["C", 0.1667, 0.5, 0.5403], ["C", 0.3333, 0.8333, 0.5403], ["C", 0.1667, 1.0, 0.5403], ["C", 0.3333, 0.3333, 0.5403], ["C", 0.5, 0.6667, 0.5403], ["C", 0.5, 0.1667, 0.5403], ["C", 0.6667, 0.5, 0.5403], ["C", 0.8333, 0.8333, 0.5403], ["C", 0.6667, 1.0, 0.5403], ["C", 0.8333, 0.3333, 0.5403], ["C", 0.0, 0.6667, 0.5403], ["C", 0.0, 0.1667, 0.5403], ["Si", 0.1667, 0.5, 0.4982], ["Si", 0.3333, 0.8333, 0.4982], ["Si", 0.1667, 1.0, 0.4982], ["Si", 0.3333, 0.3333, 0.4982], ["Si", 0.5, 0.6667, 0.4982], ["Si", 0.5, 0.1667, 0.4982], ["Si", 0.6667, 0.5, 0.4982], ["Si", 0.8333, 0.8333, 0.4982], ["Si", 0.6667, 1.0, 0.4982], ["Si", 0.8333, 0.3333, 0.4982], ["Si", 0.0, 0.6667, 0.4982], ["Si", 0.0, 0.1667, 0.4982], ["C", 0.1667, 0.6667, 0.4841], ["C", 0.3333, 0.0, 0.4841], ["C", 0.1667, 0.1667, 0.4841], ["C", 0.3333, 0.5, 0.4841], ["C", 0.5, 0.8333, 0.4841], ["C", 0.5, 0.3333, 0.4841], ["C", 0.6667, 0.6667, 0.4841], ["C", 0.8333, 0.0, 0.4841], ["C", 0.6667, 0.1667, 0.4841], ["C", 0.8333, 0.5, 0.4841], ["C", 0.0, 0.8333, 0.4841], ["C", 0.0, 0.3333, 0.4841], ["Si", 0.1667, 0.6667, 0.4421], ["Si", 0.3333, 0.0, 0.4421], ["Si", 0.1667, 0.1667, 0.4421], ["Si", 0.3333, 0.5, 0.4421], ["Si", 0.5, 0.8333, 0.4421], ["Si", 0.5, 0.3333, 0.4421], ["Si", 0.6667, 0.6667, 0.4421], ["Si", 0.8333, 0.0, 0.4421], ["Si", 0.6667, 0.1667, 0.4421], ["Si", 0.8333, 0.5, 0.4421], ["Si", 0.0, 0.8333, 0.4421], ["Si", 0.0, 0.3333, 0.4421], ["C", 1.0, 0.5, 0.4282], ["C", 0.1667, 0.8333, 0.4282], ["C", 0.0, 0.0, 0.4282], ["C", 0.1667, 0.3333, 0.4282], ["C", 0.3333, 0.6667, 0.4282], ["C", 0.3333, 0.1667, 0.4282], ["C", 0.5, 0.5, 0.4282], ["C", 0.6667, 0.8333, 0.4282], ["C", 0.5, 1.0, 0.4282], ["C", 0.6667, 0.3333, 0.4282], ["C", 0.8333, 0.6667, 0.4282], ["C", 0.8333, 0.1667, 0.4282], ["Si", 1.0, 0.5, 0.386], ["Si", 0.1667, 0.8333, 0.386], ["Si", 0.0, 0.0, 0.386], ["Si", 0.1667, 0.3333, 0.386], ["Si", 0.3333, 0.6667, 0.386], ["Si", 0.3333, 0.1667, 0.386], ["Si", 0.5, 0.5, 0.386], ["Si", 0.6667, 0.8333, 0.386], ["Si", 0.5, 1.0, 0.386], ["Si", 0.6667, 0.3333, 0.386], ["Si", 0.8333, 0.6667, 0.386], ["Si", 0.8333, 0.1667, 0.386], ["C", 0.1667, 0.6667, 0.372], ["C", 0.3333, 0.0, 0.372], ["C", 0.1667, 0.1667, 0.372], ["C", 0.3333, 0.5, 0.372], ["C", 0.5, 0.8333, 0.372], ["C", 0.5, 0.3333, 0.372], ["C", 0.6667, 0.6667, 0.372], ["C", 0.8333, 0.0, 0.372], ["C", 0.6667, 0.1667, 0.372], ["C", 0.8333, 0.5, 0.372], ["C", 0.0, 0.8333, 0.372], ["C", 0.0, 0.3333, 0.372], ["H", 0.1667, 0.6667, 0.3481], ["H", 0.3333, 0.0, 0.3481], ["H", 0.1667, 0.1667, 0.3481], ["H", 0.3333, 0.5, 0.3481], ["H", 0.5, 0.8333, 0.3481], ["H", 0.5, 0.3333, 0.3481], ["H", 0.6667, 0.6667, 0.3481], ["H", 0.8333, 0.0, 0.3481], ["H", 0.6667, 0.1667, 0.3481], ["H", 0.8333, 0.5, 0.3481], ["H", 0.0, 0.8333, 0.3481], ["H", 0.0, 0.3333, 0.3481], ["Si", 0.9936, 0.4994, 0.0003], ["Si", 0.1613, 0.8311, 0.9996], ["Si", 0.9956, 0.9982, 1.0], ["Si", 0.1607, 0.331, 0.9995], ["Si", 0.3278, 0.6678, 0.9988], ["Si", 0.3251, 0.1672, 0.0014], ["Si", 0.497, 0.5067, 0.9982], ["Si", 0.6648, 0.8349, 0.999], ["Si", 0.4963, 0.0013, 0.9999], ["Si", 0.6639, 0.3374, 0.0012], ["Si", 0.8294, 0.6668, 0.0008], ["Si", 0.8299, 0.1654, 0.9997], ["C", 0.1619, 0.6657, 0.014], ["C", 0.3291, 0.0003, 0.014], ["C", 0.1602, 0.1652, 0.0144], ["C", 0.3281, 0.4999, 0.013], ["C", 0.4976, 0.8344, 0.0131], ["C", 0.4949, 0.3357, 0.0136], ["C", 0.664, 0.6689, 0.0139], ["C", 0.8305, 0.0001, 0.0137], ["C", 0.6647, 0.1686, 0.0138], ["C", 0.8294, 0.5014, 0.0148], ["C", 0.996, 0.8334, 0.0143], ["C", 0.9957, 0.3329, 0.0139], ["Si", 0.166, 0.6664, 0.0558], ["Si", 0.3326, 0.9998, 0.0559], ["Si", 0.1655, 0.1663, 0.0563], ["Si", 0.3325, 0.5001, 0.0553], ["Si", 0.4997, 0.8334, 0.0555], ["Si", 0.4991, 0.3341, 0.0559], ["Si", 0.666, 0.6671, 0.0558], ["Si", 0.8328, 0.9998, 0.0558], ["Si", 0.6666, 0.167, 0.0559], ["Si", 0.8328, 0.5003, 0.0564], ["Si", 0.9994, 0.8334, 0.056], ["Si", 0.9995, 0.3334, 0.0559], ["C", 0.1667, 0.5, 0.07], ["C", 0.3333, 0.8333, 0.07], ["C", 0.1667, 1.0, 0.07], ["C", 0.3333, 0.3333, 0.07], ["C", 0.5, 0.6667, 0.07], ["C", 0.5, 0.1667, 0.07], ["C", 0.6667, 0.5, 0.07], ["C", 0.8333, 0.8333, 0.07], ["C", 0.6667, 1.0, 0.07], ["C", 0.8333, 0.3333, 0.07], ["C", 0.0, 0.6667, 0.07], ["C", 0.0, 0.1667, 0.07], ["Si", 0.1667, 0.5, 0.1121], ["Si", 0.3333, 0.8333, 0.1121], ["Si", 0.1667, 1.0, 0.1121], ["Si", 0.3333, 0.3333, 0.1121], ["Si", 0.5, 0.6667, 0.1121], ["Si", 0.5, 0.1667, 0.1121], ["Si", 0.6667, 0.5, 0.1121], ["Si", 0.8333, 0.8333, 0.1121], ["Si", 0.6667, 1.0, 0.1121], ["Si", 0.8333, 0.3333, 0.1121], ["Si", 0.0, 0.6667, 0.1121], ["Si", 0.0, 0.1667, 0.1121], ["C", 0.1667, 0.6667, 0.1262], ["C", 0.3333, 0.0, 0.1262], ["C", 0.1667, 0.1667, 0.1262], ["C", 0.3333, 0.5, 0.1262], ["C", 0.5, 0.8333, 0.1262], ["C", 0.5, 0.3333, 0.1262], ["C", 0.6667, 0.6667, 0.1262], ["C", 0.8333, 0.0, 0.1262], ["C", 0.6667, 0.1667, 0.1262], ["C", 0.8333, 0.5, 0.1262], ["C", 0.0, 0.8333, 0.1262], ["C", 0.0, 0.3333, 0.1262], ["Si", 0.1667, 0.6667, 0.1682], ["Si", 0.3333, 0.0, 0.1682], ["Si", 0.1667, 0.1667, 0.1682], ["Si", 0.3333, 0.5, 0.1682], ["Si", 0.5, 0.8333, 0.1682], ["Si", 0.5, 0.3333, 0.1682], ["Si", 0.6667, 0.6667, 0.1682], ["Si", 0.8333, 0.0, 0.1682], ["Si", 0.6667, 0.1667, 0.1682], ["Si", 0.8333, 0.5, 0.1682], ["Si", 0.0, 0.8333, 0.1682], ["Si", 0.0, 0.3333, 0.1682], ["C", 1.0, 0.5, 0.1821], ["C", 0.1667, 0.8333, 0.1821], ["C", 0.0, 0.0, 0.1821], ["C", 0.1667, 0.3333, 0.1821], ["C", 0.3333, 0.6667, 0.1821], ["C", 0.3333, 0.1667, 0.1821], ["C", 0.5, 0.5, 0.1821], ["C", 0.6667, 0.8333, 0.1821], ["C", 0.5, 1.0, 0.1821], ["C", 0.6667, 0.3333, 0.1821], ["C", 0.8333, 0.6667, 0.1821], ["C", 0.8333, 0.1667, 0.1821], ["Si", 1.0, 0.5, 0.2243], ["Si", 0.1667, 0.8333, 0.2243], ["Si", 0.0, 0.0, 0.2243], ["Si", 0.1667, 0.3333, 0.2243], ["Si", 0.3333, 0.6667, 0.2243], ["Si", 0.3333, 0.1667, 0.2243], ["Si", 0.5, 0.5, 0.2243], ["Si", 0.6667, 0.8333, 0.2243], ["Si", 0.5, 1.0, 0.2243], ["Si", 0.6667, 0.3333, 0.2243], ["Si", 0.8333, 0.6667, 0.2243], ["Si", 0.8333, 0.1667, 0.2243], ["C", 0.1667, 0.6667, 0.2383], ["C", 0.3333, 0.0, 0.2383], ["C", 0.1667, 0.1667, 0.2383], ["C", 0.3333, 0.5, 0.2383], ["C", 0.5, 0.8333, 0.2383], ["C", 0.5, 0.3333, 0.2383], ["C", 0.6667, 0.6667, 0.2383], ["C", 0.8333, 0.0, 0.2383], ["C", 0.6667, 0.1667, 0.2383], ["C", 0.8333, 0.5, 0.2383], ["C", 0.0, 0.8333, 0.2383], ["C", 0.0, 0.3333, 0.2383], ["H", 0.1667, 0.6667, 0.2622], ["H", 0.3333, 0.0, 0.2622], ["H", 0.1667, 0.1667, 0.2622], ["H", 0.3333, 0.5, 0.2622], ["H", 0.5, 0.8333, 0.2622], ["H", 0.5, 0.3333, 0.2622], ["H", 0.6667, 0.6667, 0.2622], ["H", 0.8333, 0.0, 0.2622], ["H", 0.6667, 0.1667, 0.2622], ["H", 0.8333, 0.5, 0.2622], ["H", 0.0, 0.8333, 0.2622], ["H", 0.0, 0.3333, 0.2622], ["Ga", 0.2903, 0.679, 0.8602], ["O", 0.379, 0.5192, 0.8086], ["O", 0.1859, 0.1847, 0.6955], ["Ga", 0.8294, 0.6832, 0.8767], ["O", 0.6243, 0.9297, 0.74], ["O", 0.8515, 0.5404, 0.6965], ["O", 0.6168, 0.4584, 0.8076], ["O", 0.4889, 0.9882, 0.6466], ["O", 0.8024, 0.5024, 0.8603], ["Ga", 0.08, 0.1335, 0.7894], ["O", 0.5152, 0.3492, 0.7001], ["O", 0.7505, 0.454, 0.7589], ["Ga", 0.9519, 0.4749, 0.8491], ["Ga", 0.8426, 0.7916, 0.785], ["Ga", 0.7056, 0.9203, 0.8121], ["Ga", 0.0931, 0.7814, 0.8221], ["O", 0.5049, 0.2058, 0.911], ["O", 0.8584, 0.6826, 0.6469], ["O", 0.1881, 0.3625, 0.7362], ["Ga", 0.6675, 0.1888, 0.9008], ["Ga", 0.8687, 0.3945, 0.7767], ["Ga", 0.5158, 0.6686, 0.6687], ["Ga", 0.8474, 0.8473, 0.6716], ["O", 0.2486, 0.7578, 0.8945], ["O", 0.9931, 0.1782, 0.9165], ["O", 0.4966, 0.018, 0.9638], ["Ga", 0.6884, 0.0057, 0.699], ["O", 0.6681, 0.6916, 0.8579], ["O", 0.1726, 0.829, 0.6474], ["O", 0.8336, 0.6647, 0.9639], ["O", 0.3292, 0.6606, 0.7548], ["O", 0.2657, 0.4874, 0.8632], ["O", 0.9862, 0.5014, 0.6481], ["Ga", 0.7987, 0.5001, 0.9352], ["O", 0.4857, 0.1834, 0.8143], ["O", 0.1562, 0.3245, 0.6467], ["O", 0.6782, 0.8297, 0.6459], ["Ga", 0.1816, 0.8922, 0.8861], ["O", 0.7638, 0.9923, 0.85], ["Ga", 0.6638, 0.5014, 0.6751], ["O", 0.47, 0.8303, 0.8494], ["O", 0.6682, 0.019, 0.9067], ["O", 0.0027, 0.0066, 0.6466], ["O", 0.3273, 0.6796, 0.9634], ["O", 0.2756, 0.2922, 0.907], ["O", 0.4207, 0.3903, 0.7553], ["O", 0.0244, 0.811, 0.8595], ["Ga", 0.4382, 0.9802, 0.8264], ["O", 0.2691, 0.8857, 0.8058], ["Ga", 0.2138, 0.3809, 0.8285], ["Ga", 0.8311, 0.3211, 0.6699], ["Ga", 0.208, 0.0406, 0.6756], ["O", 0.1876, 0.189, 0.8281], ["O", 0.9707, 0.3087, 0.694], ["O", 0.9871, 0.3195, 0.8593], ["O", 0.4743, 0.6949, 0.9079], ["O", 0.1236, 0.624, 0.8366], ["Ga", 0.1374, 0.3441, 0.8917], ["O", 0.6788, 0.1748, 0.6969], ["O", 0.8344, 0.1592, 0.9627], ["O", 0.9693, 0.4826, 0.9642], ["Ga", 0.1729, 0.6658, 0.7358], ["Ga", 0.6254, 0.8451, 0.8805], ["O", 0.1345, 0.4776, 0.9169], ["O", 0.421, 0.5648, 0.7049], ["Ga", 0.3417, 0.1722, 0.8404], ["O", 0.6914, 0.6827, 0.6895], ["O", 0.6776, 0.8423, 0.9622], ["Ga", 0.5672, 0.5877, 0.8235], ["Ga", 0.8623, 0.6128, 0.7349], ["Ga", 0.1504, 0.1548, 0.9367], ["Ga", 0.6356, 0.0821, 0.7618], ["O", 0.3189, 0.1711, 0.964], ["O", 0.0311, 0.8745, 0.6925], ["O", 0.6597, 0.2006, 0.8598], ["O", 0.5037, 0.5291, 0.9627], ["O", 0.1326, 0.0581, 0.7596], ["O", 0.834, 0.3468, 0.8165], ["Ga", 0.3425, 0.3599, 0.713], ["Ga", 0.2955, 0.6614, 0.9244], ["O", 0.5327, 0.1746, 0.7509], ["O", 0.842, 0.1772, 0.6465], ["O", 0.8237, 0.3484, 0.9175], ["O", 0.8604, 0.012, 0.693], ["O", 0.3276, 0.1539, 0.646], ["Ga", 0.0257, 0.1851, 0.6728], ["Ga", 0.8078, 0.1794, 0.8443], ["O", 0.8931, 0.9845, 0.7961], ["O", 0.3576, 0.6793, 0.6474], ["O", 0.6393, 0.521, 0.9138], ["O", 0.8418, 0.7755, 0.7442], ["Ga", 0.5095, 0.1749, 0.7076], ["O", 0.6521, 0.7422, 0.7964], ["Ga", 0.0018, 0.3206, 0.7333], ["O", 0.3303, 0.0178, 0.8608], ["Ga", 0.6406, 0.3499, 0.8381], ["O", 0.149, 0.8238, 0.9639], ["O", 0.5188, 0.5103, 0.6473], ["O", 0.5093, 0.8343, 0.6913], ["Ga", 0.4835, 0.17, 0.9503], ["O", 0.4767, 0.348, 0.859], ["O", 0.8357, 0.2195, 0.7588], ["Ga", 0.0044, 0.8226, 0.9414], ["Ga", 0.4719, 0.3618, 0.8999], ["Ga", 0.4807, 0.7347, 0.7279], ["O", 0.6545, 0.3414, 0.9643], ["O", 0.9968, 0.992, 0.9624], ["Ga", 0.0445, 0.9103, 0.7339], ["O", 0.0619, 0.7472, 0.7445], ["O", 0.9246, 0.6732, 0.9122], ["O", 0.7635, 0.8342, 0.9095], ["O", 0.9234, 0.699, 0.8026], ["Ga", 0.3494, 0.8466, 0.6715], ["Ga", 0.7994, 0.0038, 0.9332], ["Ga", 0.6073, 0.6718, 0.9337], ["O", 0.1399, 0.3068, 0.9635], ["Ga", 0.5492, 0.3424, 0.7721], ["O", 0.026, 0.49, 0.7516], ["Ga", 0.0198, 0.6711, 0.672], ["Ga", 0.9793, 0.3372, 0.9413], ["O", 0.1143, 0.3264, 0.7923], ["Ga", 0.2985, 0.4655, 0.7691], ["O", 0.1879, 0.6977, 0.695], ["O", 0.6876, 0.357, 0.6493], ["O", 0.1306, 0.9779, 0.9159], ["O", 0.6118, 0.0213, 0.8018], ["O", 0.3438, 0.0053, 0.6969]]}, "structure_after_r2scan": {"lattice_angstrom": [[9.228, 5.328, 0.0], [-9.228, 5.328, 0.0], [0.0, 0.0, 44.903]], "sites_fractional": [["Si", 0.0015, 0.4996, 0.6103], ["Si", 0.1716, 0.8346, 0.6095], ["Si", 0.0048, 0.0038, 0.6094], ["Si", 0.1672, 0.3321, 0.611], ["Si", 0.34, 0.6679, 0.6106], ["Si", 0.3337, 0.1642, 0.6103], ["Si", 0.5045, 0.5, 0.6103], ["Si", 0.6711, 0.8344, 0.6094], ["Si", 0.5004, 0.9983, 0.6108], ["Si", 0.6708, 0.3371, 0.6113], ["Si", 0.8403, 0.6705, 0.6096], ["Si", 0.8362, 0.1687, 0.6099], ["C", 0.1701, 0.6662, 0.5972], ["C", 0.3356, 0.9994, 0.5957], ["C", 0.1695, 0.1681, 0.5958], ["C", 0.3365, 0.4996, 0.5973], ["C", 0.5042, 0.8342, 0.5959], ["C", 0.5028, 0.333, 0.5973], ["C", 0.6711, 0.667, 0.5961], ["C", 0.8366, 0.002, 0.5963], ["C", 0.6679, 0.1684, 0.5976], ["C", 0.8361, 0.5018, 0.5963], ["C", 0.0052, 0.8364, 0.5962], ["C", 0.0021, 0.335, 0.5961], ["Si", 0.1673, 0.6663, 0.5545], ["Si", 0.3334, 0.9996, 0.5542], ["Si", 0.167, 0.1668, 0.5542], ["Si", 0.3338, 0.4998, 0.5547], ["Si", 0.5007, 0.8334, 0.5543], ["Si", 0.5006, 0.3332, 0.5547], ["Si", 0.6673, 0.6665, 0.5542], ["Si", 0.8338, 0.0005, 0.5542], ["Si", 0.6665, 0.1671, 0.5548], ["Si", 0.8334, 0.5, 0.5543], ["Si", 0.0011, 0.8341, 0.5541], ["Si", 0.0004, 0.3338, 0.5543], ["C", 0.1667, 0.5, 0.5403], ["C", 0.3333, 0.8333, 0.5403], ["C", 0.1667, 1.0, 0.5403], ["C", 0.3333, 0.3333, 0.5403], ["C", 0.5, 0.6667, 0.5403], ["C", 0.5, 0.1667, 0.5403], ["C", 0.6667, 0.5, 0.5403], ["C", 0.8333, 0.8333, 0.5403], ["C", 0.6667, 1.0, 0.5403], ["C", 0.8333, 0.3333, 0.5403], ["C", 0.0, 0.6667, 0.5403], ["C", 0.0, 0.1667, 0.5403], ["Si", 0.1667, 0.5, 0.4982], ["Si", 0.3333, 0.8333, 0.4982], ["Si", 0.1667, 1.0, 0.4982], ["Si", 0.3333, 0.3333, 0.4982], ["Si", 0.5, 0.6667, 0.4982], ["Si", 0.5, 0.1667, 0.4982], ["Si", 0.6667, 0.5, 0.4982], ["Si", 0.8333, 0.8333, 0.4982], ["Si", 0.6667, 1.0, 0.4982], ["Si", 0.8333, 0.3333, 0.4982], ["Si", 0.0, 0.6667, 0.4982], ["Si", 0.0, 0.1667, 0.4982], ["C", 0.1667, 0.6667, 0.4841], ["C", 0.3333, 0.0, 0.4841], ["C", 0.1667, 0.1667, 0.4841], ["C", 0.3333, 0.5, 0.4841], ["C", 0.5, 0.8333, 0.4841], ["C", 0.5, 0.3333, 0.4841], ["C", 0.6667, 0.6667, 0.4841], ["C", 0.8333, 0.0, 0.4841], ["C", 0.6667, 0.1667, 0.4841], ["C", 0.8333, 0.5, 0.4841], ["C", 0.0, 0.8333, 0.4841], ["C", 0.0, 0.3333, 0.4841], ["Si", 0.1667, 0.6667, 0.4421], ["Si", 0.3333, 0.0, 0.4421], ["Si", 0.1667, 0.1667, 0.4421], ["Si", 0.3333, 0.5, 0.4421], ["Si", 0.5, 0.8333, 0.4421], ["Si", 0.5, 0.3333, 0.4421], ["Si", 0.6667, 0.6667, 0.4421], ["Si", 0.8333, 0.0, 0.4421], ["Si", 0.6667, 0.1667, 0.4421], ["Si", 0.8333, 0.5, 0.4421], ["Si", 0.0, 0.8333, 0.4421], ["Si", 0.0, 0.3333, 0.4421], ["C", 1.0, 0.5, 0.4282], ["C", 0.1667, 0.8333, 0.4282], ["C", 0.0, 0.0, 0.4282], ["C", 0.1667, 0.3333, 0.4282], ["C", 0.3333, 0.6667, 0.4282], ["C", 0.3333, 0.1667, 0.4282], ["C", 0.5, 0.5, 0.4282], ["C", 0.6667, 0.8333, 0.4282], ["C", 0.5, 1.0, 0.4282], ["C", 0.6667, 0.3333, 0.4282], ["C", 0.8333, 0.6667, 0.4282], ["C", 0.8333, 0.1667, 0.4282], ["Si", 1.0, 0.5, 0.386], ["Si", 0.1667, 0.8333, 0.386], ["Si", 0.0, 0.0, 0.386], ["Si", 0.1667, 0.3333, 0.386], ["Si", 0.3333, 0.6667, 0.386], ["Si", 0.3333, 0.1667, 0.386], ["Si", 0.5, 0.5, 0.386], ["Si", 0.6667, 0.8333, 0.386], ["Si", 0.5, 1.0, 0.386], ["Si", 0.6667, 0.3333, 0.386], ["Si", 0.8333, 0.6667, 0.386], ["Si", 0.8333, 0.1667, 0.386], ["C", 0.1667, 0.6667, 0.372], ["C", 0.3333, 0.0, 0.372], ["C", 0.1667, 0.1667, 0.372], ["C", 0.3333, 0.5, 0.372], ["C", 0.5, 0.8333, 0.372], ["C", 0.5, 0.3333, 0.372], ["C", 0.6667, 0.6667, 0.372], ["C", 0.8333, 0.0, 0.372], ["C", 0.6667, 0.1667, 0.372], ["C", 0.8333, 0.5, 0.372], ["C", 0.0, 0.8333, 0.372], ["C", 0.0, 0.3333, 0.372], ["H", 0.1667, 0.6667, 0.3481], ["H", 0.3333, 0.0, 0.3481], ["H", 0.1667, 0.1667, 0.3481], ["H", 0.3333, 0.5, 0.3481], ["H", 0.5, 0.8333, 0.3481], ["H", 0.5, 0.3333, 0.3481], ["H", 0.6667, 0.6667, 0.3481], ["H", 0.8333, 0.0, 0.3481], ["H", 0.6667, 0.1667, 0.3481], ["H", 0.8333, 0.5, 0.3481], ["H", 0.0, 0.8333, 0.3481], ["H", 0.0, 0.3333, 0.3481], ["Si", 0.9947, 0.4983, 0.0006], ["Si", 0.162, 0.8294, 0.9998], ["Si", 0.9952, 0.9961, 0.0002], ["Si", 0.1616, 0.3294, 0.9996], ["Si", 0.3285, 0.6656, 0.9988], ["Si", 0.3253, 0.1651, 0.0016], ["Si", 0.4976, 0.5036, 0.9987], ["Si", 0.6646, 0.8332, 0.9994], ["Si", 0.4968, 0.9997, 0.9997], ["Si", 0.6645, 0.3353, 0.0015], ["Si", 0.8293, 0.6656, 0.0011], ["Si", 0.8307, 0.164, 0.9998], ["C", 0.163, 0.6643, 0.0139], ["C", 0.3295, 0.9987, 0.0138], ["C", 0.1604, 0.1635, 0.0142], ["C", 0.3289, 0.4981, 0.0129], ["C", 0.4975, 0.8328, 0.0129], ["C", 0.4953, 0.3334, 0.0136], ["C", 0.664, 0.6672, 0.014], ["C", 0.8306, 0.9986, 0.0137], ["C", 0.6653, 0.1668, 0.0137], ["C", 0.8301, 0.5003, 0.0147], ["C", 0.9964, 0.832, 0.0143], ["C", 0.9966, 0.332, 0.0138], ["Si", 0.1662, 0.666, 0.0558], ["Si", 0.3326, 0.9994, 0.0559], ["Si", 0.1654, 0.1659, 0.0563], ["Si", 0.3324, 0.4996, 0.0554], ["Si", 0.4996, 0.8332, 0.0555], ["Si", 0.499, 0.3336, 0.0559], ["Si", 0.666, 0.6669, 0.0559], ["Si", 0.8328, 0.9995, 0.0559], ["Si", 0.6667, 0.1666, 0.0559], ["Si", 0.8329, 0.5001, 0.0565], ["Si", 0.9993, 0.8332, 0.0561], ["Si", 0.9996, 0.3332, 0.0559], ["C", 0.1667, 0.5, 0.07], ["C", 0.3333, 0.8333, 0.07], ["C", 0.1667, 1.0, 0.07], ["C", 0.3333, 0.3333, 0.07], ["C", 0.5, 0.6667, 0.07], ["C", 0.5, 0.1667, 0.07], ["C", 0.6667, 0.5, 0.07], ["C", 0.8333, 0.8333, 0.07], ["C", 0.6667, 1.0, 0.07], ["C", 0.8333, 0.3333, 0.07], ["C", 0.0, 0.6667, 0.07], ["C", 0.0, 0.1667, 0.07], ["Si", 0.1667, 0.5, 0.1121], ["Si", 0.3333, 0.8333, 0.1121], ["Si", 0.1667, 1.0, 0.1121], ["Si", 0.3333, 0.3333, 0.1121], ["Si", 0.5, 0.6667, 0.1121], ["Si", 0.5, 0.1667, 0.1121], ["Si", 0.6667, 0.5, 0.1121], ["Si", 0.8333, 0.8333, 0.1121], ["Si", 0.6667, 1.0, 0.1121], ["Si", 0.8333, 0.3333, 0.1121], ["Si", 0.0, 0.6667, 0.1121], ["Si", 0.0, 0.1667, 0.1121], ["C", 0.1667, 0.6667, 0.1262], ["C", 0.3333, 0.0, 0.1262], ["C", 0.1667, 0.1667, 0.1262], ["C", 0.3333, 0.5, 0.1262], ["C", 0.5, 0.8333, 0.1262], ["C", 0.5, 0.3333, 0.1262], ["C", 0.6667, 0.6667, 0.1262], ["C", 0.8333, 0.0, 0.1262], ["C", 0.6667, 0.1667, 0.1262], ["C", 0.8333, 0.5, 0.1262], ["C", 0.0, 0.8333, 0.1262], ["C", 0.0, 0.3333, 0.1262], ["Si", 0.1667, 0.6667, 0.1682], ["Si", 0.3333, 0.0, 0.1682], ["Si", 0.1667, 0.1667, 0.1682], ["Si", 0.3333, 0.5, 0.1682], ["Si", 0.5, 0.8333, 0.1682], ["Si", 0.5, 0.3333, 0.1682], ["Si", 0.6667, 0.6667, 0.1682], ["Si", 0.8333, 0.0, 0.1682], ["Si", 0.6667, 0.1667, 0.1682], ["Si", 0.8333, 0.5, 0.1682], ["Si", 0.0, 0.8333, 0.1682], ["Si", 0.0, 0.3333, 0.1682], ["C", 1.0, 0.5, 0.1821], ["C", 0.1667, 0.8333, 0.1821], ["C", 0.0, 0.0, 0.1821], ["C", 0.1667, 0.3333, 0.1821], ["C", 0.3333, 0.6667, 0.1821], ["C", 0.3333, 0.1667, 0.1821], ["C", 0.5, 0.5, 0.1821], ["C", 0.6667, 0.8333, 0.1821], ["C", 0.5, 1.0, 0.1821], ["C", 0.6667, 0.3333, 0.1821], ["C", 0.8333, 0.6667, 0.1821], ["C", 0.8333, 0.1667, 0.1821], ["Si", 1.0, 0.5, 0.2243], ["Si", 0.1667, 0.8333, 0.2243], ["Si", 0.0, 0.0, 0.2243], ["Si", 0.1667, 0.3333, 0.2243], ["Si", 0.3333, 0.6667, 0.2243], ["Si", 0.3333, 0.1667, 0.2243], ["Si", 0.5, 0.5, 0.2243], ["Si", 0.6667, 0.8333, 0.2243], ["Si", 0.5, 1.0, 0.2243], ["Si", 0.6667, 0.3333, 0.2243], ["Si", 0.8333, 0.6667, 0.2243], ["Si", 0.8333, 0.1667, 0.2243], ["C", 0.1667, 0.6667, 0.2383], ["C", 0.3333, 0.0, 0.2383], ["C", 0.1667, 0.1667, 0.2383], ["C", 0.3333, 0.5, 0.2383], ["C", 0.5, 0.8333, 0.2383], ["C", 0.5, 0.3333, 0.2383], ["C", 0.6667, 0.6667, 0.2383], ["C", 0.8333, 0.0, 0.2383], ["C", 0.6667, 0.1667, 0.2383], ["C", 0.8333, 0.5, 0.2383], ["C", 0.0, 0.8333, 0.2383], ["C", 0.0, 0.3333, 0.2383], ["H", 0.1667, 0.6667, 0.2622], ["H", 0.3333, 0.0, 0.2622], ["H", 0.1667, 0.1667, 0.2622], ["H", 0.3333, 0.5, 0.2622], ["H", 0.5, 0.8333, 0.2622], ["H", 0.5, 0.3333, 0.2622], ["H", 0.6667, 0.6667, 0.2622], ["H", 0.8333, 0.0, 0.2622], ["H", 0.6667, 0.1667, 0.2622], ["H", 0.8333, 0.5, 0.2622], ["H", 0.0, 0.8333, 0.2622], ["H", 0.0, 0.3333, 0.2622], ["Ga", 0.2844, 0.6568, 0.8603], ["O", 0.3963, 0.5172, 0.8076], ["O", 0.186, 0.1832, 0.695], ["Ga", 0.8306, 0.6461, 0.8775], ["O", 0.6272, 0.9311, 0.7392], ["O", 0.8568, 0.5396, 0.695], ["O", 0.6075, 0.4242, 0.8054], ["O", 0.4897, 0.9871, 0.6466], ["O", 0.8017, 0.473, 0.8606], ["Ga", 0.0981, 0.1306, 0.7897], ["O", 0.517, 0.3473, 0.6999], ["O", 0.7567, 0.4645, 0.7551], ["Ga", 0.9403, 0.4258, 0.8484], ["Ga", 0.8642, 0.7899, 0.7852], ["Ga", 0.7241, 0.9184, 0.8117], ["Ga", 0.0911, 0.7479, 0.8242], ["O", 0.5053, 0.2004, 0.9114], ["O", 0.8589, 0.6825, 0.6466], ["O", 0.1868, 0.3586, 0.7361], ["Ga", 0.6715, 0.1987, 0.9021], ["Ga", 0.8714, 0.4075, 0.7758], ["Ga", 0.5159, 0.6675, 0.6681], ["Ga", 0.8492, 0.8458, 0.6715], ["O", 0.2502, 0.7395, 0.8948], ["O", 0.0001, 0.1637, 0.9161], ["O", 0.4987, 0.0167, 0.9634], ["Ga", 0.6896, 0.006, 0.6985], ["O", 0.6659, 0.6514, 0.8583], ["O", 0.1738, 0.829, 0.6471], ["O", 0.832, 0.6629, 0.9639], ["O", 0.3343, 0.6573, 0.7539], ["O", 0.2704, 0.4698, 0.8629], ["O", 0.9885, 0.4995, 0.6475], ["Ga", 0.8129, 0.4967, 0.9379], ["O", 0.4904, 0.1447, 0.8183], ["O", 0.1563, 0.3237, 0.6466], ["O", 0.679, 0.8266, 0.6461], ["Ga", 0.1755, 0.8691, 0.8876], ["O", 0.7612, 0.9428, 0.852], ["Ga", 0.6647, 0.4995, 0.6743], ["O", 0.4699, 0.8008, 0.8506], ["O", 0.7099, 0.0455, 0.9052], ["O", 0.005, 0.0056, 0.6466], ["O", 0.3284, 0.6735, 0.9632], ["O", 0.2839, 0.2835, 0.9068], ["O", 0.4256, 0.3969, 0.753], ["O", 0.0203, 0.7847, 0.8602], ["Ga", 0.4434, 0.95, 0.8275], ["O", 0.2702, 0.8434, 0.8089], ["Ga", 0.2425, 0.371, 0.8281], ["Ga", 0.8334, 0.3217, 0.6696], ["Ga", 0.2072, 0.0389, 0.6744], ["O", 0.209, 0.1793, 0.8271], ["O", 0.9712, 0.3086, 0.6942], ["O", 0.9867, 0.2847, 0.8623], ["O", 0.4768, 0.6723, 0.9083], ["O", 0.1122, 0.5877, 0.8389], ["Ga", 0.1448, 0.3314, 0.8919], ["O", 0.6791, 0.1739, 0.6959], ["O", 0.8389, 0.157, 0.9627], ["O", 0.9714, 0.4812, 0.9642], ["Ga", 0.1767, 0.6622, 0.7352], ["Ga", 0.62, 0.7869, 0.8779], ["O", 0.139, 0.4646, 0.9167], ["O", 0.4217, 0.5637, 0.7039], ["Ga", 0.3511, 0.1488, 0.8427], ["O", 0.6952, 0.68, 0.6903], ["O", 0.6782, 0.8385, 0.9624], ["Ga", 0.5823, 0.5698, 0.8212], ["Ga", 0.8689, 0.6241, 0.7318], ["Ga", 0.1563, 0.1467, 0.9368], ["Ga", 0.64, 0.0796, 0.7632], ["O", 0.3186, 0.1673, 0.9639], ["O", 0.0339, 0.8743, 0.6922], ["O", 0.6864, 0.1878, 0.8612], ["O", 0.5061, 0.5203, 0.9628], ["O", 0.1526, 0.0605, 0.7592], ["O", 0.8294, 0.3484, 0.8138], ["Ga", 0.3406, 0.3591, 0.7119], ["Ga", 0.2996, 0.6469, 0.9245], ["O", 0.5379, 0.1747, 0.7507], ["O", 0.8437, 0.1776, 0.6464], ["O", 0.8338, 0.3495, 0.9181], ["O", 0.8605, 0.0108, 0.6924], ["O", 0.3298, 0.155, 0.6458], ["Ga", 0.0245, 0.1847, 0.6723], ["Ga", 0.8131, 0.1159, 0.8684], ["O", 0.9113, 0.9819, 0.7965], ["O", 0.358, 0.6784, 0.6472], ["O", 0.6496, 0.515, 0.9136], ["O", 0.8573, 0.7867, 0.7442], ["Ga", 0.5101, 0.172, 0.7069], ["O", 0.6759, 0.7355, 0.7978], ["Ga", 0.0005, 0.3176, 0.7336], ["O", 0.3256, 0.9904, 0.8629], ["Ga", 0.6511, 0.3194, 0.835], ["O", 0.1492, 0.8208, 0.9641], ["O", 0.5202, 0.5101, 0.6472], ["O", 0.511, 0.8332, 0.6911], ["Ga", 0.485, 0.1696, 0.951], ["O", 0.4863, 0.3299, 0.8584], ["O", 0.8343, 0.2251, 0.7586], ["Ga", 0.0041, 0.8175, 0.942], ["Ga", 0.4808, 0.3597, 0.8985], ["Ga", 0.4866, 0.7345, 0.7274], ["O", 0.657, 0.3393, 0.9643], ["O", 0.9936, 0.9872, 0.9621], ["Ga", 0.0602, 0.9158, 0.7332], ["O", 0.0692, 0.7478, 0.743], ["O", 0.9339, 0.664, 0.9134], ["O", 0.7615, 0.823, 0.9104], ["O", 0.9329, 0.6823, 0.8009], ["Ga", 0.3506, 0.8441, 0.6709], ["Ga", 0.8085, 0.996, 0.9347], ["Ga", 0.6159, 0.663, 0.9354], ["O", 0.1401, 0.3029, 0.9634], ["Ga", 0.5599, 0.3523, 0.7662], ["O", 0.0341, 0.4899, 0.7521], ["Ga", 0.0235, 0.6682, 0.6706], ["Ga", 0.986, 0.3332, 0.9421], ["O", 0.1325, 0.3221, 0.7933], ["Ga", 0.3006, 0.4636, 0.7687], ["O", 0.1901, 0.6949, 0.6943], ["O", 0.6889, 0.3573, 0.649], ["O", 0.129, 0.9672, 0.9157], ["O", 0.6077, 0.9898, 0.8004], ["O", 0.343, 0.004, 0.6966]]}, "definitions": "The barrier for holes is the channel's valence edge less the insulator's, and that for electrons is the insulator's conduction edge less the channel's. By our own rule, the glass's valence edge passes over one filled level for every 20 anions, which in oxides usually puts it 0.2 to 0.7 eV under the highest, and with nitrogen can put it further. Its conduction edge passes over up to as many empty levels that are spread over fewer than ten atoms.", "run_times": ["r²SCAN and HSE06 on the channel's crystal (8 atoms): 8 s on 16 vCPUs (Intel Xeon).", "melt, quench and vibrations of the glass with PET-MAD, 6 runs (125 atoms): 2,142 to 2,286 s each on 4 vCPUs (AMD EPYC).", "r²SCAN relaxation of the glass in the DFT code, 6 runs (125 atoms): 135 to 645 s each on 16 vCPUs (AMD EPYC, Intel Xeon).", "levels of the glass in the DFT code, once with HSE06 and twice with dielectric-dependent PBE0, 6 runs (125 atoms): 434 to 827 s each on 16 vCPUs (AMD EPYC).", "melt and quench of the insulator on the channel with PET-MAD, 10 runs (295 atoms): 834 to 2,271 s each on 16 vCPUs (AMD EPYC, Intel Xeon).", "r²SCAN relaxation of the stack in the DFT code, 10 runs (391 atoms): 189 to 667 s each on 16 vCPUs (AMD EPYC, Intel Xeon)."]}